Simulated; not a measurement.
{"formula": "ErRh3Si2", "space_group": "Imma", "property": "surface energy and work function", "of": {"face": "(1 0 1)", "termination": "half a plane of Rh, with 2 Si at 0.84 Å beneath it as cut"}, "method": {"name": "r²SCAN on a slab", "program": "our DFT code", "known_error": "In our r²SCAN tests, work functions were 0.2 eV too low on average and up to 0.7 (37 faces of 16 crystals), and five elements' mean surface energies within 21% of measurement; compounds' are untested."}, "notes": ["The surface stress is rough: in our test on one face of a metal, it went from 0.8 to 1.9 N/m with the mesh and the thickness.", "The cut leaves half of one plane on each side, and a face that ends in a whole plane can have very different values.", "The slab is bare and stoichiometric. A learned potential (PET-OMat) chose its cut and starting positions, from which r²SCAN relaxed it. A reconstruction may have been missed, and no other thickness was tried.", "The remaining notes are on the crystal's structure and ground state.", "Er is calculated as trivalent, with its 4f electrons held in the core, so their moment and levels are left out. Its PAW file is pslibrary's, regenerated with an added f projector that was set by agreement with VASP."], "caution": "The crystal's structure or ground state is in some doubt; see the notes after the results.", "values": {"surface_energy_J_per_m2": 1.92, "work_function_eV": 4.6, "tensile_surface_stress_averaged_over_directions_N_per_m": 1.7, "outer_atoms_move_out_from_slab_middle_A": {"Rh": -0.33}}, "structure": {"cell": {"a": 7.124, "b": 9.522, "c": 5.503}, "sites": [["Er", "4e", 0, 0.25, 0.7006], ["Rh", "4c", 0.25, 0.25, 0.25], ["Rh", "8f", 0.2861, 0, 0], ["Si", "8h", 0, 0.078, 0.193]], "relaxed_in": "r²SCAN", "starting_structure": "a calculated one from the Materials Project", "slab": {"atoms": 72, "thickness_A": 13.1, "surface_cell": {"a": 6.55, "b": 13.1, "gamma": 86.8}}}, "ground_state": {"method": "r²SCAN", "program": "our DFT code", "energy_above_hull_meV_per_atom": 0, "magnetic_order_without_4f_moments": "none"}, "notes_on_the_results": {"notes": ["The cut breaks 18.7 Er–Rh (3.05 to 3.54 Å), 14.0 Rh–Si (2.42 to 2.44 Å), 9.3 Er–Si (3.17 Å), 9.3 Rh–Rh (2.76 to 2.80 Å), 4.7 Si–Si (2.59 Å) and 2.3 Er–Er (3.60 Å) bonds per nm², for the two new faces together.", "Another cut of this face gives 1.92 J/m², as the mean of its two sides.", "The remaining notes are on the crystal's structure and ground state.", "Learned potentials relaxed some other structures of this formula and put them higher, and DFT didn't calculate them, so one may still be lower."]}, "run_times": {"this_property": ["The learned potential PET-OMat, first guess at the structure, which DFT may not use (12 atoms): 11 s on 4 vCPUs (Intel Xeon).", "The learned potential PET-OMat, screening and relaxations of candidate slabs, 3 runs (at most 112 atoms): from 54 s (1 face) to 4.2 min (12 faces) on 16 vCPUs (Intel Xeon), summing to 6.1 min.", "Our DFT code, r²SCAN relaxation in a fixed cell, 7 runs (cell with vacuum): from 61 s (36 atoms, 36 k-points, 6 steps) to 3.5 min (48 atoms, 28 k-points, 8 steps) on 16 vCPUs (AMD EPYC), summing to 13 min.", "Our DFT code, r²SCAN single point, 14 runs: from 21 s (12 atoms, 1,215 k-points) to 3.1 min (72 atoms, 45 k-points, cell with vacuum) on 16 vCPUs, summing to 19 min.", "Together these used 10 vCPU-hours.", "These runs were for 7 cuts of its faces together."]}}